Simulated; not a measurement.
{"formula": "Ca2Mn9O13", "space_group": "P-1", "property": "magnetic moments under pressure", "method": {"name": "r²SCAN+U (U = 1.7 eV on Mn), from cells of slightly less and more volume with the shape and atoms relaxed, at 0 K", "program": "dft", "known_error": "In our tests of r²SCAN on three strongly magnetic metals, the net moment's fall with pressure was within 12% of the measured one in two of them, but three times too small in YFe₂, and in 29 crystals whose d ln m/d ln V was 1 or more, another meta-GGA found no magnetic order in half, and typically differed by a factor of two in the rest."}, "notes": ["The remaining notes are on the crystal's structure and ground state.", "r²SCAN+U can choose the wrong magnetic order, or give one to a crystal that really has none.", "With a U, an order of the d orbitals can distort a crystal far more than it really does."], "caution": "The crystal's structure or ground state is in some doubt; see the notes after the results.", "structure": {"cell": {"a": 3.124, "b": 5.254, "c": 16.964, "alpha": 98.11, "beta": 91.27, "gamma": 102.93}, "sites": [["Ca", "2i", 0.2137, 0.5509, 0.2711], ["Mn", "1a", 0, 0, 0], ["Mn", "2i", 0.1611, 0.2995, 0.5402], ["Mn", "2i", 0.2858, 0.5084, 0.9196], ["Mn", "2i", 0.452, 0.011, 0.1695], ["Mn", "2i", 0.4905, 0.8875, 0.6229], ["O", "1f", 0.5, 0, 0.5], ["O", "2i", 0.0468, 0.2457, 0.1131], ["O", "2i", 0.1415, 0.1785, 0.6418], ["O", "2i", 0.1761, 0.2733, 0.8232], ["O", "2i", 0.1822, 0.4064, 0.4315], ["O", "2i", 0.3925, 0.7236, 0.0291], ["O", "2i", 0.4168, 0.764, 0.7254]], "relaxed_in": "r²SCAN+U (U = 1.7 eV on Mn)", "starting_structure": "a calculated one from the Materials Project"}, "values": {"hydrostatic_bulk_modulus_GPa": 124}, "ground_state": {"method": "r²SCAN+U", "program": "dft", "energy_above_hull_meV_per_atom": 40, "magnetic_order": "antiferromagnetic", "kind_of_order_is_decided_in_this_method": false}, "notes_on_the_results": {"notes": ["With 2% less and more volume (steps of 0.02 in ln V), and the shape and atoms relaxed, in the same magnetic order, the pressure changes by +2.59 and −2.36 GPa, which is a bulk modulus of 124 GPa. Each 1% of volume changes a by 0.34%, b by 0.17% and c by 0.41%, and the angles too.", "The integral of the spin density's size, which is 1.69 μB per atom, changes by −0.26% when squeezed and by +0.25% when stretched, so d ln m/d ln V is 0.13.", "The remaining notes are on the crystal's structure and ground state.", "The crystal's relaxation began in space group C2/m with 24 atoms in the primitive cell, and didn't keep that symmetry.", "The crystal comes out as a metal with its U, which suits insulators: a U favours moments, and an order of charges or orbitals that would open a gap can be missed."]}, "run_times": {"this_property": ["r²SCAN+U relaxation in a fixed cell, 11 runs (48 atoms, 216 k-points, spin-polarised): from 5.3 min (8 steps) to 15 min (5 steps) on 16 vCPUs, summing to 1.8 h."]}}